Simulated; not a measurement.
{"material": "amorphous Si₆₈Zn₃₂ oxide", "nominal_atomic_percent": {"O": 62.69, "Si": 25.37, "Zn": 11.94}, "how_its_cells_were_made": "The learned potential PET-MAD-S 1.6 cooled 6 melts of about 100 atoms (starting temperature 3800 to 4400 K) at 84 to 96 K/ps, with its pressure corrected to DFT's, to 45% of their starting temperature, and then to 300 K in a few ps. VASP, in r²SCAN+rVV10 without spin, then relaxed each glass's atoms and volume at 0 K. Springs kept the hot anions from pairing. So fast a quench leaves more disorder than a real glass has, and the composition may really crystallise or unmix.", "cell": "Number 1 of 6. One cell's values scatter about the glass's.", "atoms_in_the_cell": {"O": 62, "Si": 25, "Zn": 12}, "structure": {"method": "A learned potential's quench, last relaxed in r²SCAN+rVV10 by our DFT code.", "cubic_cell_side_angstrom": 11.106, "positions_angstrom": {"O": [[7.77, 5.78, 3.35], [9.0, 5.01, 5.58], [7.05, 2.28, 8.03], [1.82, 2.36, 1.92], [10.48, 9.02, 3.13], [6.04, 4.62, 7.5], [6.91, 6.62, 5.69], [0.15, 2.88, 10.02], [8.56, 0.31, 7.53], [6.63, 8.84, 10.45], [4.15, 7.91, 0.8], [7.3, 9.26, 6.38], [2.29, 6.69, 7.48], [2.9, 11.06, 2.62], [9.48, 9.08, 7.88], [3.57, 4.76, 5.47], [9.16, 4.27, 10.76], [4.25, 6.58, 3.55], [0.45, 5.49, 6.0], [10.89, 6.4, 3.06], [1.64, 8.09, 2.01], [2.63, 7.04, 10.08], [10.42, 3.81, 7.61], [3.68, 9.42, 8.64], [7.95, 6.55, 10.45], [0.55, 4.99, 1.02], [1.42, 11.06, 4.99], [4.97, 8.08, 6.22], [9.75, 6.41, 7.66], [3.81, 10.11, 5.07], [8.21, 3.3, 2.62], [6.93, 0.16, 9.62], [6.08, 3.85, 4.05], [0.39, 7.7, 9.09], [0.34, 8.07, 6.5], [6.52, 0.48, 3.71], [6.88, 7.52, 8.18], [0.96, 5.15, 9.17], [4.52, 2.18, 1.85], [10.59, 7.71, 0.73], [5.28, 9.4, 2.76], [5.98, 3.61, 10.03], [2.23, 7.08, 4.89], [9.48, 10.1, 5.34], [8.96, 1.75, 9.79], [9.65, 1.36, 3.59], [5.35, 6.55, 9.96], [3.42, 1.64, 4.15], [7.87, 9.38, 3.26], [4.46, 2.56, 8.13], [2.06, 5.1, 3.23], [2.88, 0.75, 9.15], [6.87, 10.73, 1.16], [3.12, 3.1, 10.36], [3.66, 5.37, 0.63], [10.02, 2.22, 1.11], [6.3, 4.6, 1.45], [2.28, 9.96, 10.92], [1.84, 2.88, 8.04], [4.69, 10.65, 10.81], [10.74, 3.77, 3.22], [9.1, 7.58, 4.8]], "Si": [[9.78, 2.77, 10.73], [1.63, 6.58, 8.94], [8.22, 6.23, 4.82], [3.1, 2.33, 8.95], [10.14, 5.13, 6.7], [9.68, 2.64, 2.66], [3.1, 5.75, 4.36], [0.57, 3.65, 8.64], [0.51, 4.99, 2.64], [6.75, 7.39, 9.78], [9.18, 9.04, 4.1], [8.67, 10.0, 6.79], [4.05, 6.69, 10.89], [2.86, 0.07, 4.33], [5.87, 3.34, 8.43], [6.62, 10.33, 2.75], [0.07, 7.81, 2.28], [10.48, 7.85, 7.78], [6.31, 10.37, 10.8], [3.35, 10.46, 9.81], [7.04, 4.4, 2.85], [7.88, 1.14, 8.76], [6.49, 7.85, 6.68], [1.34, 6.83, 6.17], [3.12, 1.67, 2.47]], "Zn": [[1.15, 8.51, 11.07], [3.85, 9.55, 6.85], [10.96, 0.5, 4.4], [7.26, 4.75, 10.86], [1.69, 3.55, 0.43], [3.05, 6.73, 2.02], [5.42, 4.61, 5.77], [3.73, 9.68, 1.43], [4.71, 8.37, 4.26], [4.71, 3.65, 0.5], [9.85, 6.05, 0.05], [5.61, 2.05, 3.57]]}}, "density": {"method": "The volume that VASP's r²SCAN+rVV10 gave after the learned potential's quench.", "known_error": "It was 4% from the measured density (root mean square) in 45 oxide glasses and dense films.", "g_per_cm3": 3.0}, "thermal_conductivity": {"method": "Calculated by the harmonic theory of Allen and Feldman, in r²SCAN+rVV10 without spin, by our plane-wave PAW DFT code. That relaxed the cell's atoms again at its volume, to 0.003 eV/Å, and found its force constants by perturbation theory, at 500 eV and Γ. They were interpolated to 4×4×4 wavevectors, with the long-ranged forces of the Born charges. A mode's diffusivity sums its couplings to the others by the heat flux, and we gave that sum's delta function a Gaussian's standard deviation of 1.4 meV, which is four spacings of the lower half of the modes. The modes have Bose–Einstein statistics, and the structure is frozen at every temperature. Anharmonicity, the long free paths of sound waves, any electrons' heat and a film's interfaces are left out.", "known_error": "It usually reads low, and it failed its check on films. For about 55 bulk oxide glasses at room temperature, it gave a median 0.8 of the measured value, and 0.65 to 1.1 for eight in ten. About a quarter of those were measured as diffusivities, which we multiplied by our own heat capacities. For 19 oxide and nitride films the median was 0.8 too, but that range was 0.5 to 1.6, and it predicted the changes between one laboratory's films no better than assuming none. In–Zn and In–Ga–Zn oxides read 0.45 to 0.75, and no oxide of Hf or Zr could be checked. Other temperatures are nearly unchecked, and the cold values can be much lower still, as Si₃N₄'s was at 100 K.", "at_300_k_w_per_m_k": 0.677, "along_x_y_and_z_at_300_k_w_per_m_k": [0.706, 0.63, 0.696], "by_temperature_w_per_m_k": {"100 K": 0.364, "150 K": 0.487, "200 K": 0.571, "250 K": 0.632, "300 K": 0.677, "400 K": 0.74, "500 K": 0.78, "600 K": 0.806}}, "dielectric_response": {"method": "Perturbation theory in r²SCAN+rVV10 by our DFT code, on a shifted 2×2×2 mesh, with the ions' part from the harmonic modes at Γ. One soft mode can dominate that part in a cell.", "known_error": "These weren't themselves checked against measurements. In 356 oxide cells both constants were a median 2% above those of a method in VASP, whose static constant erred by about 25% against measured oxides. That one was 1.6 to 1.8 times too high for five of nine films with much La or Zr, and only 0.4 to 0.6 of the four highest measured constants, those of Nb₂O₅, SrTa₂O₆, LaLuO₃ and a bismuth borate.", "electronic_dielectric_constant": 2.48, "static_dielectric_constant": 5.56, "mean_born_charges_e": {"O": -1.66, "Si": 3.16, "Zn": 1.99}}, "run_times": ["r²SCAN+rVV10 relaxation, perturbation theory with a field and Allen–Feldman sums in our DFT code (99 atoms): 431 s on 16 vCPUs (AMD EPYC)."]}